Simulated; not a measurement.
{"formula": "KY(TeO3)2", "space_group": "Pnma", "property": "the gap and the moments in a hybrid functional", "method": {"name": "a hybrid functional, starting from the crystal as relaxed in r²SCAN", "program": "dft", "settings": {"hybrid": "B3LYP"}, "run_in": "B3LYP", "as_run": ["The DFT code calculated the crystal as relaxed in r²SCAN, with no atom moved, in B3LYP, which has 20% exact exchange at every range, with parameters fitted to molecules."], "in_general": "Bands and any moments are made self-consistent in the hybrid from the ground state's magnetic order, with atoms held and without spin–orbit coupling. The less a crystal screens, the more exact exchange it needs. In our tests against 125 nonmagnetic solids' measured gaps, HSE06 was mostly nearer where PBE0 gave under 5 eV, which averaged 0.5 too wide. PBE0 was nearer above. Beyond 6.5 eV both fell short. The DFT code gives the levels and the moments, and our own scripts find the band edges among them."}, "notes": ["The DFT code calculated the crystal as relaxed in r²SCAN, with no atom moved, in B3LYP, which has 20% exact exchange at every range, with parameters fitted to molecules."], "values": {"band_gap_by_B3LYP_in_eV": 4.66}, "structure": {"cell": {"a": 13.617, "b": 6.013, "c": 8.601}, "sites": [["K", "4c", 0.1277, 0.25, 0.002], ["Y", "4c", 0.4086, 0.25, 0.7882], ["Te", "4c", 0.1975, 0.25, 0.5055], ["Te", "4c", 0.4205, 0.25, 0.2205], ["O", "4c", 0.3318, 0.25, 0.5534], ["O", "4c", 0.4791, 0.25, 0.0242], ["O", "8d", 0.0099, 0.5135, 0.8065], ["O", "8d", 0.2012, 0.0106, 0.368]], "relaxed_in": "r²SCAN", "starting_structure": "a measured one from the Crystallography Open Database"}, "notes_on_the_results": {"notes": ["Band gap (B3LYP): 4.66 eV, direct, at Γ. r²SCAN's own gap is 3.45 eV, and direct."]}, "run_times": {"this_calculation": ["B3LYP single point with band energies (40 atoms, 8 k-points, bands at 4 k-points): 48 s on 16 vCPUs (AMD EPYC)."]}}